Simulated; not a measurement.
{"material": "amorphous Si₉₅Ca₅ oxide", "nominal_atomic_percent": {"Ca": 1.69, "O": 66.1, "Si": 32.2}, "how_its_cells_were_made": "The learned potential PET-MAD-S 1.6 cooled 6 melts of about 100 atoms (starting temperature 4200 to 4500 K) at 93 to 99 K/ps, with its pressure corrected to DFT's, to 45% of their starting temperature, and then to 300 K in a few ps. VASP, in r²SCAN+rVV10 without spin, then relaxed each glass's atoms and volume at 0 K. Springs kept the hot anions from pairing. So fast a quench leaves more disorder than a real glass has, and the composition may really crystallise or unmix.", "cells": 6, "density": {"method": "The volume that VASP's r²SCAN+rVV10 gave after the learned potential's quench.", "known_error": "It was 4% from the measured density (root mean square) in 45 oxide glasses and dense films.", "g_per_cm3": 2.34}, "thermal_conductivity": {"method": "Calculated by the harmonic theory of Allen and Feldman, in r²SCAN+rVV10 without spin, by our plane-wave PAW DFT code. That relaxed each cell's atoms again at its volume, to 0.003 eV/Å, and found its force constants by perturbation theory, at 500 eV and Γ. They were interpolated to 4×4×4 wavevectors, with the long-ranged forces of the Born charges. A mode's diffusivity sums its couplings to the others by the heat flux, and we gave that sum's delta function a Gaussian's standard deviation of 1.5 meV, which is four spacings of the lower half of the modes. The modes have Bose–Einstein statistics, and the structure is frozen at every temperature. Anharmonicity, the long free paths of sound waves, any electrons' heat and a film's interfaces are left out.", "known_error": "It usually reads low, and it failed its check on films. For about 55 bulk oxide glasses at room temperature, it gave a median 0.8 of the measured value, and 0.65 to 1.1 for eight in ten. About a quarter of those were measured as diffusivities, which we multiplied by our own heat capacities. For 19 oxide and nitride films the median was 0.8 too, but that range was 0.5 to 1.6, and it predicted the changes between one laboratory's films no better than assuming none. In–Zn and In–Ga–Zn oxides read 0.45 to 0.75, and no oxide of Hf or Zr could be checked. Other temperatures are nearly unchecked, and the cold values can be much lower still, as Si₃N₄'s was at 100 K.", "numerical_tests": "In tests on three to fourteen oxide cells each, other k-points, a higher cutoff or HSE06 moved the value at 300 K by under 2%. Twice the atoms moved Al₂O₃'s by 2%, and SiO₂'s by −1 ± 8%. VASP's force constants, with our own sum, agreed within 3% in two cells.", "at_300_k_w_per_m_k": 0.963, "its_standard_error_over_the_cells": 0.02, "by_cell_at_300_k_w_per_m_k": {"1": 0.894, "2": 0.958, "3": 0.948, "4": 1.04, "5": 0.912, "6": 1.02}, "thermal_diffusivity_at_300_k_mm2_per_s": 0.562, "by_temperature_w_per_m_k": {"100 K": 0.482, "150 K": 0.668, "200 K": 0.798, "250 K": 0.892, "300 K": 0.963, "400 K": 1.06, "500 K": 1.12, "600 K": 1.16}}, "minimum_thermal_conductivity": {"method": "Cahill and Pohl's formula, for comparison, with the speeds of sound from Voigt's averages of VASP's r²SCAN+rVV10 elastic constants. For those a learned potential proposed how the ions follow a strain.", "known_error": "For about 75 oxides and nitrides, the value at 300 K was a median 1.0 times the measured one, and 0.7 to 1.6 for eight in ten. Such cells' Young's moduli average about a fifth under the measured ones, so the speeds are probably a tenth low.", "longitudinal_and_transverse_speeds_km_per_s": [5.81, 3.43], "at_300_k_w_per_m_k": 1.0, "at_high_temperature_w_per_m_k": 1.2}, "thermodynamics": {"method": "Our harmonic sums over the same r²SCAN+rVV10 modes of our DFT code, at constant volume.", "known_error": "They weren't checked against measurements. They leave out anharmonicity, expansion, the glass transition and the configurational entropy.", "heat_capacity_j_per_g_k": {"100 K": 0.265, "150 K": 0.414, "200 K": 0.539, "250 K": 0.644, "300 K": 0.733, "400 K": 0.869, "500 K": 0.963, "600 K": 1.03}, "vibrational_entropy_at_300_k_j_per_k_and_mole_of_atoms": 14.4, "zero_point_energy_mev_per_atom": 103.0}, "vibrations": {"method": "Our sums over the same harmonic r²SCAN+rVV10 modes and Allen–Feldman diffusivities of our DFT code, with the cells pooled. A participation ratio is 1 where all atoms share a mode's energy equally.", "known_error": "They weren't checked against measurements. In four cells of various glasses, VASP's wavenumbers agreed within about 5 cm⁻¹ (root mean square). So small a cell describes the lowest band poorly, and overstates a localised mode's participation ratio.", "columns": ["per cent of the modes", "their mean diffusivity in mm²/s", "per cent of the conductivity at 300 K", "their mean participation ratio at Γ", "per cent of the infrared intensity at Γ, by the Born charges of every cell"], "by_wavenumber_per_cm": {"0 to 100": [6.5, 0.97, 18.7, 0.46, 0.1], "100 to 200": [11.5, 0.822, 27.1, 0.48, 0.5], "200 to 300": [11.5, 0.652, 19.8, 0.48, 1.0], "300 to 400": [13.4, 0.495, 15.7, 0.5, 3.8], "400 to 500": [12.4, 0.328, 8.5, 0.45, 11.7], "500 to 600": [4.9, 0.306, 2.6, 0.43, 2.4], "600 to 700": [4.6, 0.387, 2.5, 0.38, 2.4], "700 to 800": [6.6, 0.323, 2.4, 0.29, 4.0], "800 to 900": [6.9, 0.176, 1.1, 0.22, 5.7], "900 to 1000": [3.0, 0.061, 0.1, 0.08, 12.2], "1000 to 1100": [8.5, 0.155, 0.6, 0.2, 39.9], "1100 to 1200": [7.4, 0.251, 0.7, 0.24, 13.1], "1200 to 1300": [2.9, 0.246, 0.2, 0.11, 3.2]}}, "dielectric_response": {"method": "Perturbation theory in r²SCAN+rVV10 by our DFT code, on a shifted 2×2×2 mesh, with the ions' part from the harmonic modes at Γ. One soft mode can dominate that part in a cell, so these are medians over every cell.", "known_error": "These weren't themselves checked against measurements. In 356 oxide cells both constants were a median 2% above those of a method in VASP, whose static constant erred by about 25% against measured oxides. That one was 1.6 to 1.8 times too high for five of nine films with much La or Zr, and only 0.4 to 0.6 of the four highest measured constants, those of Nb₂O₅, SrTa₂O₆, LaLuO₃ and a bismuth borate.", "electronic_dielectric_constant": 2.22, "static_dielectric_constant": 4.3, "mean_born_charges_e": {"Ca": 2.31, "O": -1.62, "Si": 3.21}}, "run_times": ["r²SCAN+rVV10 relaxation, perturbation theory with a field and Allen–Feldman sums in our DFT code, 6 runs (100 to 101 atoms): 381 to 490 s each on 16 vCPUs (AMD EPYC)."]}